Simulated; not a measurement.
{"formula": "LaPdSn4", "space_group": "Cmcm", "property": "orbital make-up of the electronic states", "method": {"name": "r²SCAN, with Löwdin's projections of the states", "program": "our DFT code", "known_error": "In our tests on 61 crystals, our DFT code and VASP agreed within 0.05 eV on a centre and 1 point on a share nine times in ten, but another choice of orbitals often changes a share by 10 to 60% of itself, and typically moves a centre by 0.1 eV, or by 0.3 for an early metal's d and 0.7 for a metal's p."}, "notes": ["Our DFT code projects the states on free atoms' orbitals, made orthogonal by Löwdin's method, and our own script averages over energy, so counts and shares are approximate.", "A shell's centre is the mean energy of the middle 80% of its filled states, over all its element's atoms, and its marks are the means around their 10% and 90% points. Its count includes its share of the bonds, so a formally empty shell has one too.", "Energies are from the Fermi level, and states are counted down to −12 eV, or −17 for La 5d, Sn 5s and Sn 5p. A shell may have gaps between its marks, so its centre is a mean and needn't be a level. Weight in a distant band can pull a mark far out, and the centre too.", "Densities of states are of both spins, and are converged to about 5%, except beside narrow peaks and in dips. Those at the Fermi level are averaged over about 0.1 eV, so beside a steep edge they take in its tail.", "The rest of the states lies in shells that aren't named, such as most elements' outer s, or in no orbital, as between the atoms. Most metals' empty p shells aren't projected on, so their neighbours' counts and shares take in part of that weight.", "The d shell of La is wide enough to take in part of the neighbours' states, so its weight in the filled states and at the Fermi level can be too high.", "The f shell of La is empty in the free atom, so its count is mixed in from other states, and its weight in the filled states and at the Fermi level depends much on the projection.", "These states are calculated without spin–orbit coupling, which would split Sn 5p."], "caution": "The crystal's structure or ground state is in some doubt; see the notes after the results.", "values": {"filled_shells": {"La 5d": {"electrons_per_atom": 2.2, "centre_eV": -2.54, "lower_mark_eV": -7.4, "upper_mark_eV": -0.4}, "La 4f": {"electrons_per_atom": 0.2, "centre_eV": -1.13, "lower_mark_eV": -4.2, "upper_mark_eV": -0.1}, "Pd 4d": {"electrons_per_atom": 9.3, "centre_eV": -3.66, "lower_mark_eV": -5.1, "upper_mark_eV": -2.2}, "Sn 5s": {"electrons_per_atom": 1.5, "centre_eV": -7.15, "lower_mark_eV": -9.6, "upper_mark_eV": -2.2}, "Sn 5p": {"electrons_per_atom": 2.5, "centre_eV": -2.88, "lower_mark_eV": -7.1, "upper_mark_eV": -0.6}}, "states_at_the_fermi_level_per_eV_per_atom": 0.46, "mean_states_per_eV_per_atom_in_ranges_from_the_fermi_level": {"−1.5 to 0 eV": 0.5, "−0.3 to 0 eV": 0.52, "0 to 0.3 eV": 0.44, "0 to 1.5 eV": 0.5}, "shares_at_the_fermi_level_percent": {"Sn 5p": 55, "La 5d": 18, "Sn 5s": 11, "Pd 4d": 7, "La 4f": 6, "the rest": 4}, "states_at_the_fermi_level_per_eV_per_atom_of_its_element": {"La 5d": 0.49, "La 4f": 0.16, "Pd 4d": 0.2, "Sn 5s": 0.073, "Sn 5p": 0.38}}, "structure": {"cell": {"a": 4.414, "b": 21.344, "c": 6.566}, "sites": [["La", "4c", 0, 0.4021, 0.25], ["Pd", "4c", 0, 0.6937, 0.25], ["Sn", "4a", 0, 0, 0], ["Sn", "4c", 0, 0.5688, 0.25], ["Sn", "8f", 0, 0.1968, -0.0023]], "relaxed_in": "r²SCAN", "starting_structure": "a calculated one from the Alexandria database"}, "ground_state": {"method": "r²SCAN", "program": "our DFT code", "energy_above_hull_meV_per_atom": 63, "magnetic_order": "none"}, "notes_on_the_results": {"notes": ["Within 1.5 eV of the Fermi level the density of states, per eV and atom and averaged over about 0.1 eV, is highest (1.08) at the upper end of that range. Within 1.5 eV of the Fermi level it is lowest (0.37) at +0.40 eV.", "The remaining notes are on the crystal's structure and ground state.", "The crystal's relaxation moved far from the starting structure."]}, "run_times": {"this_property": ["Our DFT code, r²SCAN single point with density of states (12 atoms, 384 k-points, 2,250-point k-mesh for the density of states): 60 s on 16 vCPUs (AMD EPYC)."]}}